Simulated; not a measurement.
{"formula": "V12FeSi3", "space_group": "Pmmm", "property": "magnetic ground state among collinear orders", "method": {"name": "r²SCAN", "program": "dft", "known_error": "On metals of V to Ni other than oxides and halides in our tests, it told rightly whether a magnet has a net moment or is an antiferromagnet in 82 of 96, made strong magnets' net moments 14% too large on average, and gave moments to 13 of 22 that have no magnetic order. Its competing phases and elements may have used any of our builds. Put on one zero, their energies agreed within 0.13 meV per atom in nine of ten, but about one magnetic run in fifty ended in another state."}, "notes": ["The moments are spins alone, and a site's is that within a sphere whose radius is about 0.4 of its atom's shortest bond.", "A label such as V1 counts that element's sites, in the structure's order.", "Moments that are too large can reverse the polarisation's sign, as they do in iron.", "r²SCAN puts the magnetic metals Cr, Fe and Co too low in energy beside many of their compounds, so one that has been made can seem unstable, most of all where that element is among its competing phases.", "In our tests r²SCAN made most magnetic metals' net moments too large, a few by over half. A weak moment can be several times too large, and even a large one may not be real."], "caution": "Some of these results are doubtful; see the notes after them.", "structure": {"cell": {"a": 4.655, "b": 4.663, "c": 9.352}, "sites": [["V", "2m", 0, 0.2527, 0], ["V", "2n", 0, 0.2442, 0.5], ["V", "2s", 0.5, 0, 0.1177], ["V", "2s", 0.5, 0, 0.3702], ["V", "4x", 0.2525, 0.5, 0.2477], ["Fe", "1f", 0.5, 0.5, 0], ["Si", "1h", 0.5, 0.5, 0.5], ["Si", "2q", 0, 0, 0.2506]], "relaxed_in": "r²SCAN", "starting_structure": "a calculated one from the Alexandria database"}, "values": {"magnetic_order": "ferrimagnetic", "kind_of_order_is_decided_in_this_method": false, "net_moment_μB_per_formula_unit": 0.43, "magnetisation_T": 0.024, "site_moments_μB": {"V1": 0.22, "V2": 0.03, "V3": 0.16, "V4": 0.06, "V5": 0.1, "Fe": -1.49}, "spin_polarisation_at_fermi_level_percent": -11, "list_of_orders": [{"order": "parallel spins on Fe", "energy_meV_per_magnetic_atom": 0}, {"order": "spins opposed in none of the Fe–Fe pairs at 4.66 Å and all at 9.35 Å", "energy_meV_per_magnetic_atom": 3.7}, {"order": "spins opposed in half of the Fe–Fe pairs at 4.66 Å and all at 9.35 Å", "energy_meV_per_magnetic_atom": 25}, {"order": "spins opposed in half of the Fe–Fe pairs at 4.66 Å and none at 9.35 Å", "energy_meV_per_magnetic_atom": 27}]}, "ground_state": {"method": "r²SCAN", "program": "dft", "energy_above_hull_meV_per_atom": 3}, "notes_on_the_results": {"notes": ["By their coarse meshes of k-points, the list's energies can be several meV off.", "The polarisation is averaged over about 0.1 eV, and is negative since it favours the minority spin.", "The magnetic order is undecided, since the lowest states are too close to rank with confidence. One of them has opposed spins and no net moment, and the values are for another. The largest moments, on Fe, are outweighed by an opposed spin that is spread over the other atoms and between them.", "This is the lowest state found from 22 collinear starts. The list's distances and energies, per Fe, are from rougher runs with fewer k-points, on the structure relaxed from parallel spins. With the full k-points, and relaxed only where that promised a gain, the best other state whose large spins aren't parallel lies 3.9 meV per Fe higher. The list leaves out the state without moments, which lies at +49."]}}